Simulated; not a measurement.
{"material": "amorphous Sb₃₀P₈Te₆₂", "family": "selector and phase-change alloys", "design": {"base": "Te", "second": "P", "second_percent": 8, "third": "Sb", "third_percent": 30, "fourth": null, "fourth_percent": 0}, "nominal_atomic_percent": {"P": 8.0, "Sb": 30.0, "Te": 62.0}, "method": "One cell of this glass, which learned potentials quenched from the melt and DFT then relaxed. One cell's values scatter about the glass's. The melts were cooled under a load, which was chosen to bring six trial glasses near their measured densities. So fast a quench leaves more disorder than a real glass has, and the composition may really crystallise or unmix. The cells were relaxed in r²SCAN+rVV10 at one k-point, without spin, first by VASP and then more tightly by our DFT code, which moved this cell's atoms by up to 0.49 Å. The density, the neighbours, the spectrum and HSE06's levels are our DFT code's, of the cells as it left them. The moduli, the formation energy and any dielectric constant are VASP's, of the cells as VASP had left them. A cell counts as relaxed if no force is over 0.15 eV/Å. A learned potential proposes how the ions follow a strain or a field, and directions in which it slides are pinned. That can leave one cell's modulus a fifth too high. The moduli are Voigt's averages, an upper bound. Neighbours are counted within 0.4 Å of the sum of their covalent radii but not across four-membered rings, and their means are over the atoms. The mean bond length averages each kind of bond's median. The formation energy is from the elements' crystals and molecules, whose runs had their own cutoff and k-meshes, with no correction. The electrons' responses are plain r²SCAN's. The spectrum is our DFT code's, of independent electrons on a 2×2×2 mesh, with the empty bands raised by HSE06's shift. Tauc's line is fitted where α is 100,000 to 400,000 per cm. The index is at 1550 nm, from that spectrum alone. The index leaves out the defects' absorption, below the Tauc gap or under 0.25 eV in r²SCAN. A nearly gapless cell's index can be a fifth from the others'. The gap between a cell's HSE06 levels is left out where its gap at Γ in r²SCAN+rVV10 is under 0.25 eV, as such a cell may have a lower state with spin.", "check_against_measurements": {"summary": "Against measurements on chalcogenide films and glasses, this method's mean error, and its root-mean-square error in a change, were: density 3% low and 4% (32 cases, and 1 with no value); Young's modulus 14% low and 20% (32 cases); index 7% high and 11% (18 cases); dielectric constant κ 4% high and 24% (8 cases, and 2 with no value); Tauc gap 22% low and 29% (27 cases). Over amorphous materials of all sorts, they were 1% high and 2% for 50 bond lengths, and 1% high and 13% for 53 coordination numbers. Between like materials the Tauc gap did no better than predicting no change. There were too few cases to judge dielectric constant κ. No formation energy or thermal conductivity was compared. The check didn't have our DFT code's relaxation, spectra and levels, so the errors with those are untested.", "properties": {"density": {"bar": "met", "least_change_taken_as_resolved": "10%"}, "Young's modulus": {"bar": "missed, with an error in a change of 20%, against a bar of 13% and 44% for predicting no change", "least_change_taken_as_resolved": "22%"}, "refractive index": {"bar": "missed, with an error in a change of 11%, against a bar of 3.5% and 22% for predicting no change", "least_change_taken_as_resolved": "13%"}, "mean bond length": {"bar": "missed, with an error in a change of 2.7% among films, against a bar of 2% and 22% for predicting no change", "least_change_taken_as_resolved": "4%"}, "mean coordination number": {"bar": "missed, with an error in a change of 13% (15% among films), against a bar of 10% and 69% for predicting no change", "least_change_taken_as_resolved": "17%"}}, "failed": {"Tauc gap, between like materials": "an error in a change of 29%, against a bar of 9% and 24% for predicting no change"}}, "atoms_in_the_cell": {"P": 8, "Sb": 30, "Te": 62}, "density_g_per_cm3": 5.741, "youngs_modulus_gpa": null, "mean_coordination": 2.64, "mean_bond_length_angstrom": 2.837, "formation_energy_ev_per_atom": 0.036, "refractive_index": 5.015, "tauc_gap_ev": 0.599, "bulk_modulus_gpa": null, "shear_modulus_gpa": null, "hse06_gap_between_levels_at_gamma_ev": null, "failures": [], "structure_from_the_learned_potential": {"cubic_cell_side_angstrom": 14.849, "positions_angstrom": {"P": [[9.627, 9.882, 12.465], [5.224, 12.074, 14.583], [11.066, 11.138, 13.614], [7.122, 12.273, 13.421], [8.684, 13.064, 14.824], [12.745, 11.123, 12.056], [7.701, 10.138, 13.519], [6.258, 9.227, 12.113]], "Sb": [[13.844, 9.621, 9.807], [2.365, 5.037, 13.825], [12.541, 13.584, 11.074], [14.235, 10.269, 0.966], [10.13, 7.327, 13.068], [10.024, 1.212, 12.507], [11.889, 7.524, 5.982], [6.101, 6.415, 13.465], [6.532, 14.704, 11.7], [10.485, 4.126, 3.08], [14.49, 5.981, 2.683], [12.807, 5.777, 11.339], [11.703, 1.759, 6.685], [0.274, 13.815, 2.782], [8.711, 9.96, 3.309], [6.243, 10.067, 9.536], [8.345, 8.021, 7.055], [0.598, 2.7, 4.776], [1.018, 13.0, 8.601], [8.589, 0.613, 4.228], [1.237, 10.136, 4.476], [3.558, 1.034, 0.441], [11.941, 11.372, 4.194], [13.929, 2.474, 0.56], [14.634, 2.252, 9.728], [7.899, 13.618, 7.975], [3.151, 8.08, 1.523], [6.142, 2.399, 6.987], [5.037, 9.317, 4.937], [1.206, 6.606, 8.907]], "Te": [[12.322, 5.29, 0.951], [0.698, 7.421, 0.21], [5.391, 12.738, 9.473], [2.292, 4.77, 6.641], [9.253, 7.227, 4.488], [8.957, 3.094, 5.72], [14.651, 3.578, 12.678], [6.742, 3.618, 14.025], [1.333, 3.712, 1.931], [2.015, 11.247, 1.887], [7.481, 10.764, 5.738], [13.368, 1.166, 3.458], [10.936, 10.055, 6.856], [0.191, 7.626, 11.565], [6.318, 2.22, 2.781], [0.0, 11.494, 13.331], [3.489, 11.58, 5.485], [8.078, 6.65, 11.076], [6.17, 4.785, 8.763], [4.661, 3.46, 4.636], [13.079, 8.774, 3.579], [11.684, 1.776, 9.62], [9.562, 13.218, 10.996], [9.936, 5.528, 7.586], [3.69, 6.467, 11.788], [12.186, 0.101, 13.813], [2.668, 3.397, 9.087], [7.832, 12.868, 2.324], [4.372, 14.17, 2.598], [3.796, 1.071, 8.126], [2.471, 0.135, 4.437], [7.998, 1.279, 9.204], [4.485, 5.597, 1.005], [10.326, 1.558, 1.967], [12.592, 12.608, 1.585], [13.095, 12.347, 8.434], [11.524, 9.178, 0.249], [6.09, 9.282, 2.285], [0.727, 14.401, 11.013], [14.828, 8.524, 7.209], [4.006, 13.867, 13.222], [2.833, 2.472, 12.351], [7.779, 4.65, 1.903], [14.353, 12.463, 5.284], [0.871, 0.168, 0.003], [2.572, 7.335, 4.162], [9.856, 4.475, 10.497], [4.254, 9.997, 13.404], [5.665, 6.763, 6.933], [11.504, 7.886, 9.669], [10.485, 3.872, 13.315], [10.545, 14.066, 6.119], [3.67, 9.086, 8.795], [13.152, 4.523, 4.998], [2.005, 10.847, 10.265], [8.482, 7.276, 0.52], [13.694, 4.949, 8.719], [6.177, 14.387, 5.85], [9.87, 10.494, 10.064], [14.592, 0.986, 7.09], [5.568, 2.623, 11.55], [7.843, 0.599, 14.413]]}}, "structure_relaxed_by_dft": {"cubic_cell_side_angstrom": 15.061, "positions_angstrom": {"P": [[9.78, 10.018, 12.724], [5.285, 12.204, 14.627], [11.183, 11.288, 13.908], [7.272, 12.455, 13.598], [8.629, 13.175, 0.181], [12.844, 11.23, 12.36], [7.821, 10.298, 13.722], [6.507, 9.455, 12.171]], "Sb": [[14.33, 9.767, 10.119], [2.506, 5.397, 13.673], [12.664, 13.709, 11.318], [14.22, 10.38, 1.099], [10.377, 7.459, 13.264], [10.06, 1.138, 12.882], [11.862, 7.474, 6.325], [6.447, 6.346, 13.645], [6.746, 0.016, 11.472], [10.893, 4.505, 3.178], [14.796, 6.155, 2.576], [13.14, 5.94, 11.303], [11.707, 1.774, 6.761], [14.983, 13.944, 2.832], [8.599, 10.356, 3.331], [6.357, 10.62, 9.776], [8.438, 8.184, 7.185], [0.421, 2.681, 4.814], [1.141, 13.205, 8.895], [8.573, 0.689, 4.202], [1.275, 10.416, 4.611], [3.561, 0.951, 0.31], [12.088, 11.354, 4.409], [14.239, 2.492, 0.498], [14.659, 2.151, 9.718], [8.154, 13.872, 7.875], [3.225, 8.381, 1.364], [6.178, 2.518, 6.989], [5.043, 9.322, 5.239], [1.305, 6.58, 8.904]], "Te": [[12.62, 5.471, 0.941], [0.635, 7.771, 0.225], [5.313, 13.291, 9.663], [2.198, 4.592, 6.352], [9.523, 7.452, 4.607], [9.185, 3.084, 5.655], [14.737, 3.375, 12.915], [6.709, 3.528, 14.04], [1.348, 3.819, 1.856], [1.69, 11.612, 1.978], [7.551, 10.871, 5.895], [12.957, 0.945, 3.901], [11.103, 10.138, 7.16], [0.678, 7.315, 11.608], [6.457, 2.245, 2.769], [14.847, 11.812, 13.733], [3.673, 11.789, 5.38], [8.382, 6.679, 11.269], [6.292, 4.748, 8.862], [4.747, 3.56, 4.607], [13.403, 8.916, 3.81], [11.803, 1.656, 9.767], [9.729, 13.389, 10.895], [9.967, 5.646, 7.758], [4.283, 6.472, 11.787], [12.257, 14.922, 13.994], [2.6, 3.379, 8.856], [7.389, 12.892, 2.341], [4.168, 14.402, 2.614], [3.89, 1.101, 8.1], [2.227, 0.093, 4.471], [8.125, 1.296, 9.215], [4.457, 5.838, 0.84], [10.993, 1.846, 2.128], [12.435, 12.639, 1.81], [13.521, 12.144, 8.659], [11.564, 9.283, 0.382], [6.325, 8.726, 2.758], [0.642, 14.738, 11.18], [0.2, 8.782, 7.511], [4.097, 14.028, 13.34], [2.458, 2.73, 12.532], [8.08, 4.387, 1.701], [14.474, 12.661, 5.415], [0.853, 0.158, 0.047], [2.7, 7.668, 4.037], [10.239, 4.549, 10.646], [4.497, 10.034, 13.488], [5.765, 6.968, 7.285], [11.979, 8.118, 9.903], [10.747, 3.801, 13.453], [10.601, 14.235, 6.306], [3.784, 9.598, 9.228], [13.27, 4.713, 4.976], [2.179, 11.297, 10.754], [8.872, 7.211, 0.564], [13.935, 5.036, 8.694], [6.38, 14.639, 5.759], [9.979, 10.679, 10.301], [14.729, 0.9, 7.125], [5.481, 2.612, 11.519], [8.091, 0.571, 14.931]]}}, "structure_as_vasp_had_left_it": {"cubic_cell_side_angstrom": 15.052, "positions_angstrom": {"P": [[9.78, 10.036, 12.65], [5.282, 12.146, 14.635], [11.225, 11.298, 13.795], [7.24, 12.431, 13.576], [8.651, 13.199, 0.091], [12.924, 11.27, 12.267], [7.851, 10.305, 13.7], [6.511, 9.35, 12.243]], "Sb": [[14.254, 9.762, 10.062], [2.554, 5.106, 14.039], [12.751, 13.738, 11.195], [14.289, 10.326, 1.035], [10.277, 7.429, 13.228], [10.162, 1.248, 12.76], [11.937, 7.56, 6.142], [6.353, 6.374, 13.751], [6.752, 14.8, 11.629], [10.871, 4.477, 3.181], [14.832, 6.109, 2.598], [13.039, 5.97, 11.3], [11.689, 1.79, 6.717], [0.034, 13.926, 2.746], [8.628, 10.415, 3.348], [6.373, 10.292, 9.734], [8.465, 8.161, 7.19], [0.426, 2.637, 4.833], [1.127, 13.172, 8.79], [8.557, 0.713, 4.248], [1.275, 10.403, 4.627], [3.62, 0.913, 0.231], [12.09, 11.404, 4.36], [14.218, 2.601, 0.323], [14.59, 2.232, 9.729], [8.124, 13.847, 7.904], [3.262, 8.439, 1.432], [6.097, 2.499, 7.097], [5.055, 9.344, 5.276], [1.287, 6.612, 8.902]], "Te": [[12.63, 5.479, 0.944], [0.801, 7.575, 0.169], [5.496, 13.013, 9.614], [2.154, 4.495, 6.487], [9.487, 7.449, 4.571], [9.121, 3.12, 5.701], [14.993, 3.666, 12.869], [6.744, 3.564, 14.172], [1.342, 3.728, 1.945], [1.792, 11.557, 1.95], [7.575, 10.901, 5.926], [13.026, 0.89, 3.81], [11.109, 10.145, 7.094], [0.557, 7.426, 11.563], [6.392, 2.258, 2.833], [14.931, 11.734, 13.677], [3.622, 11.786, 5.492], [8.242, 6.718, 11.241], [6.096, 4.755, 8.95], [4.65, 3.541, 4.704], [13.362, 8.91, 3.773], [11.689, 1.778, 9.666], [9.623, 13.505, 10.983], [10.005, 5.648, 7.71], [3.93, 6.64, 12.08], [12.411, 0.037, 13.862], [2.55, 3.319, 9.095], [7.45, 12.967, 2.287], [4.216, 14.429, 2.617], [3.83, 1.044, 8.264], [2.26, 0.102, 4.472], [8.023, 1.255, 9.29], [4.596, 5.923, 1.082], [11.005, 1.833, 2.099], [12.55, 12.586, 1.702], [13.483, 12.178, 8.547], [11.609, 9.301, 0.244], [6.333, 8.827, 2.76], [0.56, 14.617, 11.157], [0.087, 8.721, 7.408], [4.023, 13.882, 13.318], [2.813, 2.593, 12.375], [8.005, 4.397, 1.848], [14.493, 12.7, 5.349], [0.877, 0.223, 15.03], [2.706, 7.686, 4.106], [10.12, 4.678, 10.531], [4.475, 9.935, 13.521], [5.753, 6.952, 7.288], [11.862, 8.186, 9.896], [10.719, 3.903, 13.442], [10.591, 14.247, 6.249], [3.722, 9.401, 9.172], [13.276, 4.686, 4.967], [2.183, 11.231, 10.635], [8.722, 7.262, 0.505], [13.911, 5.023, 8.718], [6.35, 14.636, 5.788], [9.812, 10.826, 10.272], [14.68, 0.931, 7.163], [5.622, 2.567, 11.654], [8.091, 0.6, 14.752]]}}, "notes_on_the_results": {"why_null": "Values of hse06_gap_between_levels_at_gamma_ev that aren't known to be sound are left out. Values of youngs_modulus_gpa, bulk_modulus_gpa and shear_modulus_gpa that aren't known to be sound are left out."}, "run_times": ["melt and quench on a learned NEP in LAMMPS, and an anneal on PET-MAD-S 1.6, 6 runs (100 atoms): 720 to 1,008 s each on 4 vCPUs (Intel Xeon).", "r²SCAN+rVV10 relaxation in our DFT code, 5 runs (100 atoms): 96 to 173 s each on 8 vCPUs (AMD EPYC, Intel Xeon).", "r²SCAN optical spectrum and HSE06 levels in our DFT code, 5 runs (100 atoms): 120 to 291 s each on 16 vCPUs (AMD EPYC, Intel Xeon)."]}